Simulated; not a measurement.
{"formula": "FeTa2S4", "space_group": "P-3m1", "property": "one free layer's structure and bands, and the energy to peel it off the crystal", "method": {"name": "r²SCAN+rVV10", "program": "dft", "known_error": "Layers with moments or a Hubbard U are all but untested against measurement, and in our tests of r²SCAN+rVV10 on others its exfoliation energies lay within the wide scatter of measurements for three crystals and 35% under the one measurement for a fourth, and of gapless layers only graphene has been compared, whose work function it put 0.3 eV too low."}, "notes": ["The layer's values leave out spin–orbit coupling.", "The free layer keeps the order of spins that it has within the crystal, though the crystal as a whole is antiferromagnetic, and no other was tried.", "r²SCAN can give a metal moments that the real one lacks, so the layer's may be false, and so may the bands that it has with them.", "The shortest contact between the crystal's layers is S–S.", "The layer was relaxed with about 14 Å of vacuum between its images, keeping its symmetry, and wasn't tested for distortions or unstable vibrations. Its cell is converged to about 0.3% by its stress, with any steps made between relaxations in fixed cells.", "The space group and the ground state are the bulk crystal's, as are the sizes of the errors in the later notes, though their warnings about the method hold for the layer too.", "The remaining notes are on the crystal's structure and ground state.", "Without a U, r²SCAN+rVV10 can turn an insulating sulfide or selenide with moments into a metal, as r²SCAN did GaV₄S₈ in our tests, though most such metals had no gap in HSE06 either.", "r²SCAN+rVV10 can give a metal moments that are too large, or that the real one lacks, and can choose the wrong order.", "r²SCAN puts the magnetic metals Cr, Fe and Co too low in energy beside many of their compounds, so this crystal's energy above the hull may be too high."], "values": {"exfoliation_energy_meV_per_Å2": 26.6, "exfoliation_energy_meV_per_atom": 36, "layer_band_gap_eV": 0.0, "layer_states_at_fermi_level_per_eV_per_atom": 0.3, "layer_work_function_eV": 5.83, "layer_magnetic_order": "ferromagnetic", "layer_net_moment_μB_per_formula_unit": 3.34, "layer_thickness_between_outermost_nuclei_Å": 9.34, "layer_strain_when_freed_percent": 0.0, "layer_spacing_in_the_crystal_Å": 12.3, "shortest_contact_between_layers_Å": 3.52}, "structure": {"free_layer": {"layer_group_in_its_standard_setting": "p-3m1", "cell": {"a": 3.317, "b": 3.317, "gamma": 120.0}, "columns": ["element", "x", "y", "height_Å", "moment_within_its_sphere_μB"], "atoms": [["Fe", 0.0, 0.0, 0.0, 3.08], ["Ta", 0.0, 0.0, -3.132, 0.03], ["Ta", 0.0, 0.0, 3.132, 0.03], ["S", 0.3333, 0.6667, -4.672, 0.0], ["S", 0.3333, 0.6667, -1.525, 0.08], ["S", 0.6667, 0.3333, 1.525, 0.08], ["S", 0.6667, 0.3333, 4.672, 0.0]], "relaxed_in": "r²SCAN+rVV10"}, "bulk_crystal": {"cell": {"a": 3.317, "c": 12.305}, "sites": [["Fe", "1a", 0, 0, 0], ["Ta", "2c", 0, 0, 0.2551], ["S", "2d", "1/3", "2/3", 0.1241], ["S", "2d", "1/3", "2/3", 0.38]], "relaxed_in": "r²SCAN+rVV10", "starting_structure": "a calculated one from the Alexandria database"}}, "ground_state": {"method": "r²SCAN+rVV10", "program": "dft", "energy_above_hull_meV_per_atom": 87, "magnetic_order": "antiferromagnetic"}, "run_times": {"this_property": ["r²SCAN+rVV10 single point, 5 runs (14 atoms, 867 k-points, spin-polarised): 12 s to 2.8 min each on 16 vCPUs (Intel Xeon), summing to 5.5 min.", "r²SCAN+rVV10 single point, 2 runs (7 atoms, 289 k-points, spin-polarised, cell with vacuum): 10 to 17 s each on 4 vCPUs.", "r²SCAN+rVV10 relaxation in a fixed cell, 2 runs (7 atoms, 289 k-points, spin-polarised, cell with vacuum, 4 steps): 6 to 9 s each on 16 vCPUs (Intel Xeon).", "r²SCAN+rVV10 single point with band energies (7 atoms, 289 k-points, bands at 131 k-points, spin-polarised, cell with vacuum): 8 s on 16 vCPUs (Intel Xeon).", "Together these used 97 vCPU-minutes."]}}